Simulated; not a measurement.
{"formula": "TaNb3Se6", "space_group": "P6_322", "property": "electric field gradients and quadrupole couplings", "method": {"name": "r²SCAN", "program": "dft", "known_error": "In our tests on 74 crystals, none a known magnet or with a U, 83 quadrupole couplings lay typically 10% from the measured ones, but small ones can be far off, and in four salts with nearly degenerate d orbitals Fe's Mössbauer splittings were mostly 1.6 to 3 times too large."}, "notes": ["The gradients are for atoms at rest. Vzz is the tensor's principal value of largest size. A coupling is the size of eQVzz/h, for the isotope's tabulated quadrupole moment Q (Stone, IAEA, INDC(NDS)-0833, 2021). A site's number counts its element's sites in the structure's order.", "Spin–orbit coupling is left out, which can move the gradients at and beside Ta. In our tests it moved some heavy elements' by next to nothing, and Bi's in Bi₂Se₃ by over half.", "The gradients are those of the magnetic state, whose order, uneven filling of the orbitals or slight distortion can give a site a gradient or an asymmetry that the structure's symmetry forbids. Where it makes a site's atoms differ, the largest is given. An NQR line leaves out the hyperfine field of that order, which would split it.", "The remaining notes are on the crystal's structure and ground state.", "The magnetic orders were compared without spin–orbit coupling, which is strong on Ta, and can change which is lowest.", "r²SCAN can choose the wrong magnetic order, or give one to a crystal that really has none."], "caution": "The crystal's structure or ground state is in some doubt; see the notes after the results.", "structure": {"cell": {"a": 6.065, "c": 13.114}, "sites": [["Ta", "2c", "1/3", "2/3", 0.25], ["Nb", "2a", 0, 0, 0], ["Nb", "4f", "1/3", "2/3", -0.0004], ["Se", "12i", 0.0031, 0.3329, 0.8732]], "relaxed_in": "r²SCAN", "starting_structure": "a guess, made by putting other elements into another crystal's structure, and relaxing or resizing it with learned potentials"}, "values": {"sites": {"Ta": {"Vzz_1e21_V_per_m2": -2.97, "asymmetry": 0.0, "isotope": "181Ta", "quadrupole_coupling_size_MHz": 227, "highest_NQR_line_MHz": 48.7}, "Nb1": {"Vzz_1e21_V_per_m2": -3.62, "asymmetry": 0.0, "Vzz_axis": "along c", "isotope": "93Nb", "quadrupole_coupling_size_MHz": 28.0, "highest_NQR_line_MHz": 4.66}, "Nb2": {"Vzz_1e21_V_per_m2": -4.12, "asymmetry": 0.0, "Vzz_axis": "along c", "isotope": "93Nb", "quadrupole_coupling_size_MHz": 31.8, "highest_NQR_line_MHz": 5.31}, "Se": {"Vzz_1e21_V_per_m2": 4.04, "asymmetry": 0.15}}}, "ground_state": {"method": "r²SCAN", "program": "dft", "energy_above_hull_meV_per_atom": 42, "magnetic_order": "antiferromagnetic"}, "notes_on_the_results": {"notes": ["By Löwdin's projections, Nb1's d orbitals hold 4.29 electrons, and dxy + dx²−y² − (dxz + dyz)/2 − dz² is +0.02, with z along the axis of Vzz; Nb2's d orbitals hold 4.27 electrons, and dxy + dx²−y² − (dxz + dyz)/2 − dz² is 0.00, with z along the axis of Vzz. These counts move charge from anions to cations, so they compare only between sites with like neighbours, and to about 0.03 electron. A positive imbalance makes Vzz more positive, but uneven p orbitals, which aren't counted, often outweigh it.", "The remaining notes are on the crystal's structure and ground state.", "Calculated moments can open a gap as narrow as this crystal's in one that is really a metal, as r²SCAN's do in TaSe₂, though a real gap may also be wider."]}, "run_times": {"this_property": ["r²SCAN single point with electric field gradients (20 atoms, 108 k-points, spin-polarised): 76 s on 16 vCPUs (Intel Xeon).", "r²SCAN single point (20 atoms, 108 k-points, spin-polarised): 73 s on 16 vCPUs (Intel Xeon).", "Together these used 40 vCPU-minutes."]}}